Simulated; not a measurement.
{"formula": "Sr2TiO4", "space_group": "P2_1/c", "property": "Seebeck coefficient against doping and temperature", "of": {"carriers": "electrons"}, "method": {"name": "Boltzmann equation at a constant relaxation time, on HSE06's bands with spin–orbit coupling, as our own script fitted them to its levels and r²SCAN's", "program": "The DFT code and BoltzTraP2 26.3.1", "known_error": "In our only tests with gaps over 1 eV in r²SCAN, on three oxides and TiCoSb, whose gaps reach 2.2 eV, it fell short of all 14 measured coefficients, typically by a third. Our checks add no k-points between the lines that a note describes, so a value can occasionally be off by several times what they show, above all where many bands cross near an edge, as in a supercell."}, "notes": ["Each mass is that of one parabolic band with as many electrons and the same conductivity or Seebeck coefficient.", "The values without an axis are for grains of all orientations side by side. In so low a symmetry the axes are the conductivity's principal ones, which are found anew at each doping and temperature.", "While one sign of carrier conducts, the coefficient depends on how the relaxation time changes with energy, and not on its length. The second set of values has scattering in proportion to the density of states, which in doped crystals missed measurements by more, nearly always falling short, and sometimes had the wrong sign.", "The highest power factor is sought among the dopings of 10¹⁷ to 10²¹ per cm³ that give the coefficient the carriers' own sign, and leave the Fermi level within 0.5 eV of the gap.", "Doping only moves the Fermi level in the static crystal's bands, which is crude at 10²¹ per cm³. Phonon drag and polarons are left out, and whether the crystal can be so doped or so heated isn't calculated.", "The remaining notes are on the crystal's structure and ground state.", "In a wide-gap oxide of Ti, V, Nb, Ta, Mo or W, the gap in r²SCAN is typically 0 to 15% below the measured edge of absorption, by our tests."], "values": {"net_doping_per_cm3": [1e+18, 1e+19, 1e+20, 1e+21], "seebeck_coefficient_microvolt_per_K": {"300 K": [-461, -269, -94, -43], "600 K": [-551, -354, -168, -76], "900 K": [-629, -432, -244, -111]}, "seebeck_coefficient_with_scattering_by_density_of_states_microvolt_per_K": {"300 K": [-409, -223, -69, 96], "600 K": [-498, -302, -112, 65], "900 K": [-558, -360, -166, 15]}, "seebeck_coefficient_by_axis_microvolt_per_K": {"best conducting": {"300 K": [-473, -280, -99, null], "600 K": [-551, -354, -162, -49], "900 K": [-618, -420, -229, -88]}, "second": {"300 K": [-452, -260, -89, null], "600 K": [-557, -361, -184, -114], "900 K": [-654, -457, -273, -144]}, "third": {"300 K": [-451, -258, -92, -28], "600 K": [-544, -347, -163, -63], "900 K": [-621, -424, -236, -100]}}, "conductivity_over_relaxation_time_1e18_per_ohm_m_s": {"300 K": [0.039, 0.39, 4.2, 14], "600 K": [0.035, 0.35, 3.2, 13], "900 K": [0.023, 0.22, 2.0, 11]}, "conductivity_over_relaxation_time_by_axis_1e18_per_ohm_m_s": {"best conducting": {"300 K": [0.053, 0.54, 6.3, 17], "600 K": [0.05, 0.5, 4.7, 16], "900 K": [0.032, 0.31, 2.8, 14]}, "second": {"300 K": [0.033, 0.32, 3.1, 16], "600 K": [0.028, 0.28, 2.5, 14], "900 K": [0.019, 0.19, 1.8, 12]}, "third": {"300 K": [0.032, 0.31, 3.0, 10], "600 K": [0.026, 0.26, 2.3, 9.0], "900 K": [0.016, 0.16, 1.5, 7.4]}}, "fermi_level_above_the_conduction_band_bottom_eV": {"300 K": [-0.07, 0.0, 0.1, 0.29], "600 K": [-0.2, -0.08, 0.06, 0.25], "900 K": [-0.38, -0.2, -0.01, 0.21]}, "conductivity_mass_in_electron_masses": {"300 K": [0.72, 0.72, 0.68, 2.0], "600 K": [0.81, 0.82, 0.89, 2.1], "900 K": [1.2, 1.3, 1.4, 2.6]}, "seebeck_mass_in_electron_masses": {"300 K": [0.78, 0.79, 0.72, 1.5], "600 K": [0.78, 0.78, 0.78, 1.3], "900 K": [0.96, 0.96, 1.0, 1.4]}, "highest_power_factor_over_relaxation_time_1e10_W_per_m_K2_s": {"300 K": 4.3, "600 K": 8.9, "900 K": 14}, "doping_at_that_power_factor_per_cm3": {"300 K": 5e+19, "600 K": 1e+20, "900 K": 4e+20}, "seebeck_coefficient_at_that_power_factor_microvolt_per_K": {"300 K": -140, "600 K": -163, "900 K": -154}, "gap_of_these_bands_eV": 5.86}, "structure": {"cell": {"a": 5.956, "b": 7.296, "c": 11.12, "beta": 116.27}, "sites": [["Sr", "4e", 0.0107, 0.0014, 0.2974], ["Sr", "4e", 0.2877, 0.6541, 0.5668], ["Ti", "4e", 0.3548, 0.2176, 0.5832], ["O", "4e", 0.1425, 0.1651, 0.1366], ["O", "4e", 0.2648, 0.5175, 0.0547], ["O", "4e", 0.2839, 0.1667, 0.9249], ["O", "4e", 0.3147, 0.7443, 0.7991]], "relaxed_in": "r²SCAN", "starting_structure": "a guess, made by putting other elements into another crystal's structure, and relaxing or resizing it with learned potentials"}, "ground_state": {"method": "r²SCAN", "program": "dft", "energy_above_hull_meV_per_atom": 34, "magnetic_order": "none"}, "notes_on_the_results": {"notes": ["The bands are r²SCAN's, corrected by a fit to HSE06's own levels at 48 k-points. Near the edges the fit misses a point that is left out of it by about 10 meV, on average.", "The bands have a gap of 5.86 eV, against a gap of 4.90 eV in r²SCAN with spin–orbit coupling.", "Within 0.3 eV of their bottom, the conduction bands have minima at Γ (one valley) and at a point near k = (0.23, 0, 0.24) (2 valleys, 0.26 eV higher). Here k is in the reciprocal axes of the conventional cell. Valleys with a barrier of under 15 meV between them count as one. Where two bands cross, the interpolation can make the crossing look like a valley.", "The sums count the calculated bands' states within 1.2 eV of the band edges, with BoltzTraP2's limit on the Fermi function's argument (fd._FD_XMAX) set to 60. For the second set, our script finds the mean squared velocity at each energy in bins of 0.005 meV, on up to eight randomly shifted k-meshes.", "BoltzTraP2 interpolated the bands from 385 k-points that symmetry leaves distinct, and misses further points near the edges by about 1 meV. The crystal's lattice planes lie up to 10.0 Å apart, so each k-point near a band edge was put on a line of 12 across the zone, at right angles to those planes. As a check, the sums were repeated with lines of half as many, and with a Fourier series that is smoother from one line to the next, each time with other random shifts. That changes the given tables of Seebeck coefficients and conductivities by 4% or less, with a coefficient's size taken as at least 86 μV/K and at most 500. Any that it changes by over 5%, or doesn't give, is null, as is an axis's coefficient wherever its conductivity is. So is any mass or power factor that rests on one, or itself changes by over 10%, or whose best doping isn't settled.", "The remaining notes are on the crystal's structure and ground state.", "The crystal lies 34 meV per atom above another structure of this formula, a measured one (COD 1517788) in space group I4/mmm."]}, "run_times": {"this_property": ["r²SCAN+SOC single point with band energies, 5 runs (28 atoms, 24 k-points): from 20 s (bands at 6 k-points) to 3.2 min (bands at 56 k-points) on 16 vCPUs (Intel Xeon), summing to 7.5 min.", "Gaussian-process model of a hybrid's correction to the bands, 4 runs: 1 to 2 s each on 4 vCPUs (AMD EPYC), summing to 6 s.", "HSE06+SOC single point with band energies, 7 runs (28 atoms, 12 k-points, bands at 6 k-points, light settings): 88 s to 3.6 min each on 32 vCPUs (Intel Xeon), summing to 19 min.", "r²SCAN+SOC single point with band energies, 5 runs (28 atoms, 24 k-points): from 65 s (bands at 53 k-points) to 3.2 min (bands at 54 k-points) on 16 vCPUs (Intel Xeon), summing to 10 min.", "BoltzTraP2, band interpolation and Boltzmann transport, 3 runs (28 atoms, 32 bands): from 35 s (385 irreducible k-points) to 37 s (262 irreducible k-points) on 4 vCPUs (AMD EPYC), summing to 1.8 min.", "BoltzTraP2, band interpolation and search for valleys (28 atoms, 32 bands, 123 irreducible k-points): 4 s on 4 vCPUs (AMD EPYC).", "Together these used 15 vCPU-hours."]}}